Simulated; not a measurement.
{"series": "On fluorinated α-Al₂O₃(0001), with 15.3 F per nm², one Al atom takes one H after another", "what_changes": "their number", "about": "These values are gathered from the members' own records, and the series may have further members that aren't given here. A pair of members is compared in the methods that have both. The methods disagree on it if two put it in opposite orders, each by more than any stated margin, and it's otherwise too close to tell if one is within that margin. Signs are counted likewise. A percentage is null where the mean size is within the margin. Agreement between methods doesn't show that they're right.", "quantities": [{"quantity": "the energy to take up the last ligand from its acid, in eV", "methods_and_checks": ["A model of a step in thermal atomic layer etching. Materials and reagents are varied systematically, so this pair needn't be a known or workable etch. Each value is the energy of its equation's right side less the left, so a large positive one is a very unfavourable step. What isn't in square brackets is a gas. Each gas is the one written molecule, though some would condense or form dimers, as those of Al and Ga do strongly. Plane-wave PAW DFT, with no zero-point terms. Learned potentials proposed the structures, r²SCAN+rVV10 converged them, and any other method is a single point on those. RPBE has no dispersion term, so can put a state that dispersion binds, as it does a large adsorbed molecule, far too high. This sort missed our check against the temperatures at which chlorosilanes and TiCl₄ begin to etch fluoride powders, which tests only an order. Over 17 cases, the energy of an atom's whole removal from one flat face in r²SCAN+rVV10 put 28 of 38 like pairs (74%) in the measured order, where the mark was 75% and chance gives 50%. Those cases rest on seven slabs, and no other ligand or sort of surface was tested. With two or more ligands on the atom, one search alone can miss a far lower form. "], "members": [{"member": "1", "note": "[surface] + H₂ → [Al with 1 H] + HF. Its own record lists a doubt.", "r²SCAN+rVV10": 2.21, "HSE06-D3(BJ)": 1.92, "rev-vdW-DF2": 1.99, "RPBE": 1.68, "ωB97M-V": 2.11}, {"member": "2", "note": "[Al with 1 H] + H₂ → [Al with 2 H] + HF. Its own record lists a doubt.", "r²SCAN+rVV10": 2.21, "HSE06-D3(BJ)": 1.93, "rev-vdW-DF2": 2.0, "RPBE": 1.7, "ωB97M-V": 2.12}, {"member": "3", "note": "[Al with 2 H] + H₂ → [Al with 3 H] + HF. Its own record lists a doubt.", "r²SCAN+rVV10": 2.2, "HSE06-D3(BJ)": 1.92, "rev-vdW-DF2": 2.01, "RPBE": 1.71, "ωB97M-V": 2.11}], "agreement": {"margin": 0.03, "all methods but RPBE": {"on_each_member's_sign": {"agree": 3, "disagree": 0}, "on_each_pair's_order": {"agree": 0, "disagree": 0, "too_close_to_tell": 3}}, "all methods": {"on_each_member's_sign": {"agree": 3, "disagree": 0}, "on_each_pair's_order": {"agree": 0, "disagree": 0, "too_close_to_tell": 3}}, "HSE06-D3(BJ) against r²SCAN+rVV10": {"on_each_member's_sign": {"agree": 3, "disagree": 0}, "on_each_pair's_order": {"agree": 0, "disagree": 0, "too_close_to_tell": 3}, "mean_difference": -0.283, "mean_absolute_difference_as_percent_of_the_mean_size": 12.8, "mean_absolute_difference_in_changes_between_members_as_percent_of_their_mean_size": null}, "rev-vdW-DF2 against r²SCAN+rVV10": {"on_each_member's_sign": {"agree": 3, "disagree": 0}, "on_each_pair's_order": {"agree": 0, "disagree": 0, "too_close_to_tell": 3}, "mean_difference": -0.207, "mean_absolute_difference_as_percent_of_the_mean_size": 9.4, "mean_absolute_difference_in_changes_between_members_as_percent_of_their_mean_size": null}, "ωB97M-V against r²SCAN+rVV10": {"on_each_member's_sign": {"agree": 3, "disagree": 0}, "on_each_pair's_order": {"agree": 0, "disagree": 0, "too_close_to_tell": 3}, "mean_difference": -0.0933, "mean_absolute_difference_as_percent_of_the_mean_size": 4.2, "mean_absolute_difference_in_changes_between_members_as_percent_of_their_mean_size": null}, "RPBE against r²SCAN+rVV10": {"on_each_member's_sign": {"agree": 3, "disagree": 0}, "on_each_pair's_order": {"agree": 0, "disagree": 0, "too_close_to_tell": 3}, "mean_difference": -0.51, "mean_absolute_difference_as_percent_of_the_mean_size": 23.1, "mean_absolute_difference_in_changes_between_members_as_percent_of_their_mean_size": null}}}, {"quantity": "the energy for the atom to leave with its ligands, in eV", "methods_and_checks": ["A model of a step in thermal atomic layer etching. Materials and reagents are varied systematically, so this pair needn't be a known or workable etch. Each value is the energy of its equation's right side less the left, so a large positive one is a very unfavourable step. What isn't in square brackets is a gas. Each gas is the one written molecule, though some would condense or form dimers, as those of Al and Ga do strongly. Plane-wave PAW DFT, with no zero-point terms. Learned potentials proposed the structures, r²SCAN+rVV10 converged them, and any other method is a single point on those. RPBE has no dispersion term, so can put a state that dispersion binds, as it does a large adsorbed molecule, far too high. This sort missed our check against the temperatures at which chlorosilanes and TiCl₄ begin to etch fluoride powders, which tests only an order. Over 17 cases, the energy of an atom's whole removal from one flat face in r²SCAN+rVV10 put 28 of 38 like pairs (74%) in the measured order, where the mark was 75% and chance gives 50%. Those cases rest on seven slabs, and no other ligand or sort of surface was tested. With two or more ligands on the atom, one search alone can miss a far lower form. "], "members": [{"member": "1", "note": "[Al with 1 H] → [vacancy] + AlHF₂. Its own record lists a doubt.", "r²SCAN+rVV10": 4.27, "HSE06-D3(BJ)": 4.12, "rev-vdW-DF2": 3.53, "RPBE": 2.19, "ωB97M-V": 4.07}, {"member": "2", "note": "[Al with 2 H] → [vacancy] + AlH₂F. Its own record lists a doubt.", "r²SCAN+rVV10": 3.91, "HSE06-D3(BJ)": 3.86, "rev-vdW-DF2": 3.3, "RPBE": 2.15, "ωB97M-V": 3.7}, {"member": "3", "note": "[Al with 3 H] → [vacancy] + AlH₃. Its own record lists a doubt.", "r²SCAN+rVV10": 3.58, "HSE06-D3(BJ)": 3.64, "rev-vdW-DF2": 3.11, "RPBE": 2.15, "ωB97M-V": 3.38}], "agreement": {"margin": 0.03, "all methods but RPBE": {"on_each_member's_sign": {"agree": 3, "disagree": 0}, "on_each_pair's_order": {"agree": 3, "disagree": 0}}, "all methods": {"on_each_member's_sign": {"agree": 3, "disagree": 0}, "on_each_pair's_order": {"agree": 2, "disagree": 0, "too_close_to_tell": 1}}, "HSE06-D3(BJ) against r²SCAN+rVV10": {"on_each_member's_sign": {"agree": 3, "disagree": 0}, "on_each_pair's_order": {"agree": 3, "disagree": 0}, "mean_difference": -0.0467, "mean_absolute_difference_as_percent_of_the_mean_size": 2.2, "mean_absolute_difference_in_changes_between_members_as_percent_of_their_mean_size": 30.4}, "rev-vdW-DF2 against r²SCAN+rVV10": {"on_each_member's_sign": {"agree": 3, "disagree": 0}, "on_each_pair's_order": {"agree": 3, "disagree": 0}, "mean_difference": -0.607, "mean_absolute_difference_as_percent_of_the_mean_size": 15.5, "mean_absolute_difference_in_changes_between_members_as_percent_of_their_mean_size": 39.1}, "ωB97M-V against r²SCAN+rVV10": {"on_each_member's_sign": {"agree": 3, "disagree": 0}, "on_each_pair's_order": {"agree": 3, "disagree": 0}, "mean_difference": -0.203, "mean_absolute_difference_as_percent_of_the_mean_size": 5.2, "mean_absolute_difference_in_changes_between_members_as_percent_of_their_mean_size": 1.4}, "RPBE against r²SCAN+rVV10": {"on_each_member's_sign": {"agree": 3, "disagree": 0}, "on_each_pair's_order": {"agree": 2, "disagree": 0, "too_close_to_tell": 1}, "mean_difference": -1.76, "mean_absolute_difference_as_percent_of_the_mean_size": 44.8, "mean_absolute_difference_in_changes_between_members_as_percent_of_their_mean_size": 94.2}}}, {"quantity": "the energy of the whole removal from this site, in eV", "methods_and_checks": ["A model of a step in thermal atomic layer etching. Materials and reagents are varied systematically, so this pair needn't be a known or workable etch. Each value is the energy of its equation's right side less the left, so a large positive one is a very unfavourable step. What isn't in square brackets is a gas. Each gas is the one written molecule, though some would condense or form dimers, as those of Al and Ga do strongly. Plane-wave PAW DFT, with no zero-point terms. Learned potentials proposed the structures, r²SCAN+rVV10 converged them, and any other method is a single point on those. RPBE has no dispersion term, so can put a state that dispersion binds, as it does a large adsorbed molecule, far too high. This sort missed our check against the temperatures at which chlorosilanes and TiCl₄ begin to etch fluoride powders, which tests only an order. Over 17 cases, the energy of an atom's whole removal from one flat face in r²SCAN+rVV10 put 28 of 38 like pairs (74%) in the measured order, where the mark was 75% and chance gives 50%. Those cases rest on seven slabs, and no other ligand or sort of surface was tested. With two or more ligands on the atom, one search alone can miss a far lower form. "], "members": [{"member": "1", "note": "[surface] + H₂ → [vacancy] + AlHF₂ + HF. Its own record lists a doubt.", "r²SCAN+rVV10": 6.48, "HSE06-D3(BJ)": 6.05, "rev-vdW-DF2": 5.52, "RPBE": 3.87, "ωB97M-V": 6.18}, {"member": "2", "note": "[surface] + 2 H₂ → [vacancy] + AlH₂F + 2 HF. Its own record lists a doubt.", "r²SCAN+rVV10": 8.32, "HSE06-D3(BJ)": 7.71, "rev-vdW-DF2": 7.29, "RPBE": 5.54, "ωB97M-V": 7.93}, {"member": "3", "note": "[surface] + 3 H₂ → [vacancy] + AlH₃ + 3 HF. Its own record lists a doubt.", "r²SCAN+rVV10": 10.2, "HSE06-D3(BJ)": 9.42, "rev-vdW-DF2": 9.11, "RPBE": 7.25, "ωB97M-V": 9.72}], "agreement": {"margin": 0.03, "all methods but RPBE": {"on_each_member's_sign": {"agree": 3, "disagree": 0}, "on_each_pair's_order": {"agree": 3, "disagree": 0}}, "all methods": {"on_each_member's_sign": {"agree": 3, "disagree": 0}, "on_each_pair's_order": {"agree": 3, "disagree": 0}}, "HSE06-D3(BJ) against r²SCAN+rVV10": {"on_each_member's_sign": {"agree": 3, "disagree": 0}, "on_each_pair's_order": {"agree": 3, "disagree": 0}, "mean_difference": -0.607, "mean_absolute_difference_as_percent_of_the_mean_size": 7.3, "mean_absolute_difference_in_changes_between_members_as_percent_of_their_mean_size": 9.4}, "rev-vdW-DF2 against r²SCAN+rVV10": {"on_each_member's_sign": {"agree": 3, "disagree": 0}, "on_each_pair's_order": {"agree": 3, "disagree": 0}, "mean_difference": -1.03, "mean_absolute_difference_as_percent_of_the_mean_size": 12.3, "mean_absolute_difference_in_changes_between_members_as_percent_of_their_mean_size": 3.5}, "ωB97M-V against r²SCAN+rVV10": {"on_each_member's_sign": {"agree": 3, "disagree": 0}, "on_each_pair's_order": {"agree": 3, "disagree": 0}, "mean_difference": -0.39, "mean_absolute_difference_as_percent_of_the_mean_size": 4.7, "mean_absolute_difference_in_changes_between_members_as_percent_of_their_mean_size": 4.8}, "RPBE against r²SCAN+rVV10": {"on_each_member's_sign": {"agree": 3, "disagree": 0}, "on_each_pair's_order": {"agree": 3, "disagree": 0}, "mean_difference": -2.78, "mean_absolute_difference_as_percent_of_the_mean_size": 33.4, "mean_absolute_difference_in_changes_between_members_as_percent_of_their_mean_size": 9.1}}}, {"quantity": "the energy to take up the last ligand from another reagent, in eV", "methods_and_checks": ["A model of a step in thermal atomic layer etching. Materials and reagents are varied systematically, so this pair needn't be a known or workable etch. Each value is the energy of its equation's right side less the left, so a large positive one is a very unfavourable step. What isn't in square brackets is a gas. Each gas is the one written molecule, though some would condense or form dimers, as those of Al and Ga do strongly. Plane-wave PAW DFT, with no zero-point terms. Learned potentials proposed the structures, r²SCAN+rVV10 converged them, and any other method is a single point on those. RPBE has no dispersion term, so can put a state that dispersion binds, as it does a large adsorbed molecule, far too high. This sort missed our check against the temperatures at which chlorosilanes and TiCl₄ begin to etch fluoride powders, which tests only an order. Over 17 cases, the energy of an atom's whole removal from one flat face in r²SCAN+rVV10 put 28 of 38 like pairs (74%) in the measured order, where the mark was 75% and chance gives 50%. Those cases rest on seven slabs, and no other ligand or sort of surface was tested. With two or more ligands on the atom, one search alone can miss a far lower form. "], "members": [{"member": "1", "note": "[surface] + SiH₄ → [Al with 1 H] + SiH₃F. Its own record lists a doubt.", "r²SCAN+rVV10": 1.05, "HSE06-D3(BJ)": 0.92, "rev-vdW-DF2": 0.89, "RPBE": 0.71, "ωB97M-V": 1.01}, {"member": "2", "note": "[Al with 1 H] + SiH₄ → [Al with 2 H] + SiH₃F. Its own record lists a doubt.", "r²SCAN+rVV10": 1.05, "HSE06-D3(BJ)": 0.93, "rev-vdW-DF2": 0.9, "RPBE": 0.73, "ωB97M-V": 1.01}, {"member": "3", "note": "[Al with 2 H] + SiH₄ → [Al with 3 H] + SiH₃F. Its own record lists a doubt.", "r²SCAN+rVV10": 1.05, "HSE06-D3(BJ)": 0.93, "rev-vdW-DF2": 0.91, "RPBE": 0.74, "ωB97M-V": 1.01}], "agreement": {"margin": 0.03, "all methods but RPBE": {"on_each_member's_sign": {"agree": 3, "disagree": 0}, "on_each_pair's_order": {"agree": 0, "disagree": 0, "too_close_to_tell": 3}}, "all methods": {"on_each_member's_sign": {"agree": 3, "disagree": 0}, "on_each_pair's_order": {"agree": 0, "disagree": 0, "too_close_to_tell": 3}}, "HSE06-D3(BJ) against r²SCAN+rVV10": {"on_each_member's_sign": {"agree": 3, "disagree": 0}, "on_each_pair's_order": {"agree": 0, "disagree": 0, "too_close_to_tell": 3}, "mean_difference": -0.123, "mean_absolute_difference_as_percent_of_the_mean_size": 11.7, "mean_absolute_difference_in_changes_between_members_as_percent_of_their_mean_size": null}, "rev-vdW-DF2 against r²SCAN+rVV10": {"on_each_member's_sign": {"agree": 3, "disagree": 0}, "on_each_pair's_order": {"agree": 0, "disagree": 0, "too_close_to_tell": 3}, "mean_difference": -0.15, "mean_absolute_difference_as_percent_of_the_mean_size": 14.3, "mean_absolute_difference_in_changes_between_members_as_percent_of_their_mean_size": null}, "ωB97M-V against r²SCAN+rVV10": {"on_each_member's_sign": {"agree": 3, "disagree": 0}, "on_each_pair's_order": {"agree": 0, "disagree": 0, "too_close_to_tell": 3}, "mean_difference": -0.04, "mean_absolute_difference_as_percent_of_the_mean_size": 3.8, "mean_absolute_difference_in_changes_between_members_as_percent_of_their_mean_size": null}, "RPBE against r²SCAN+rVV10": {"on_each_member's_sign": {"agree": 3, "disagree": 0}, "on_each_pair's_order": {"agree": 0, "disagree": 0, "too_close_to_tell": 3}, "mean_difference": -0.323, "mean_absolute_difference_as_percent_of_the_mean_size": 30.8, "mean_absolute_difference_in_changes_between_members_as_percent_of_their_mean_size": null}}}, {"quantity": "the energy of the whole removal from this site by that reagent, in eV", "methods_and_checks": ["A model of a step in thermal atomic layer etching. Materials and reagents are varied systematically, so this pair needn't be a known or workable etch. Each value is the energy of its equation's right side less the left, so a large positive one is a very unfavourable step. What isn't in square brackets is a gas. Each gas is the one written molecule, though some would condense or form dimers, as those of Al and Ga do strongly. Plane-wave PAW DFT, with no zero-point terms. Learned potentials proposed the structures, r²SCAN+rVV10 converged them, and any other method is a single point on those. RPBE has no dispersion term, so can put a state that dispersion binds, as it does a large adsorbed molecule, far too high. This sort missed our check against the temperatures at which chlorosilanes and TiCl₄ begin to etch fluoride powders, which tests only an order. Over 17 cases, the energy of an atom's whole removal from one flat face in r²SCAN+rVV10 put 28 of 38 like pairs (74%) in the measured order, where the mark was 75% and chance gives 50%. Those cases rest on seven slabs, and no other ligand or sort of surface was tested. With two or more ligands on the atom, one search alone can miss a far lower form. "], "members": [{"member": "1", "note": "[surface] + SiH₄ → [vacancy] + AlHF₂ + SiH₃F. Its own record lists a doubt.", "r²SCAN+rVV10": 5.32, "HSE06-D3(BJ)": 5.05, "rev-vdW-DF2": 4.42, "RPBE": 2.9, "ωB97M-V": 5.08}, {"member": "2", "note": "[surface] + 2 SiH₄ → [vacancy] + AlH₂F + 2 SiH₃F. Its own record lists a doubt.", "r²SCAN+rVV10": 6.01, "HSE06-D3(BJ)": 5.72, "rev-vdW-DF2": 5.09, "RPBE": 3.59, "ωB97M-V": 5.72}, {"member": "3", "note": "[surface] + 3 SiH₄ → [vacancy] + AlH₃ + 3 SiH₃F. Its own record lists a doubt.", "r²SCAN+rVV10": 6.73, "HSE06-D3(BJ)": 6.42, "rev-vdW-DF2": 5.81, "RPBE": 4.33, "ωB97M-V": 6.41}], "agreement": {"margin": 0.03, "all methods but RPBE": {"on_each_member's_sign": {"agree": 3, "disagree": 0}, "on_each_pair's_order": {"agree": 3, "disagree": 0}}, "all methods": {"on_each_member's_sign": {"agree": 3, "disagree": 0}, "on_each_pair's_order": {"agree": 3, "disagree": 0}}, "HSE06-D3(BJ) against r²SCAN+rVV10": {"on_each_member's_sign": {"agree": 3, "disagree": 0}, "on_each_pair's_order": {"agree": 3, "disagree": 0}, "mean_difference": -0.29, "mean_absolute_difference_as_percent_of_the_mean_size": 4.8, "mean_absolute_difference_in_changes_between_members_as_percent_of_their_mean_size": 2.8}, "rev-vdW-DF2 against r²SCAN+rVV10": {"on_each_member's_sign": {"agree": 3, "disagree": 0}, "on_each_pair's_order": {"agree": 3, "disagree": 0}, "mean_difference": -0.913, "mean_absolute_difference_as_percent_of_the_mean_size": 15.2, "mean_absolute_difference_in_changes_between_members_as_percent_of_their_mean_size": 1.4}, "ωB97M-V against r²SCAN+rVV10": {"on_each_member's_sign": {"agree": 3, "disagree": 0}, "on_each_pair's_order": {"agree": 3, "disagree": 0}, "mean_difference": -0.283, "mean_absolute_difference_as_percent_of_the_mean_size": 4.7, "mean_absolute_difference_in_changes_between_members_as_percent_of_their_mean_size": 5.7}, "RPBE against r²SCAN+rVV10": {"on_each_member's_sign": {"agree": 3, "disagree": 0}, "on_each_pair's_order": {"agree": 3, "disagree": 0}, "mean_difference": -2.41, "mean_absolute_difference_as_percent_of_the_mean_size": 40.1, "mean_absolute_difference_in_changes_between_members_as_percent_of_their_mean_size": 1.4}}}]}